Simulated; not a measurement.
{"formula": "Ce2YNi2Si2", "space_group": "R-3m", "property": "Bader charges", "method": {"name": "r²SCAN, with Bader's analysis of the density", "program": "our DFT code", "known_error": "In our tests on over 100 crystals, our DFT code's and VASP's mean charges of an element differed by 0.01 e in the median, and by about 0.3 e at most, in perchlorates, where our DFT code's match a calculation with all the electrons."}, "notes": ["A Bader charge is not an oxidation state: in a salt it's usually smaller, and in an alloy it also counts how the atoms share the space.", "Our own script averages the atoms' charges, and gives any maximum of the density on a bond between two like atoms of a non-metal or metalloid to those atoms.", "Electrons between the atoms, as in an electride, count as an atom's unless the density has a maximum there.", "The remaining notes are on the crystal's structure and ground state.", "r²SCAN leaves the 4f electron of trivalent Ce at the Fermi level, which can make an insulator a metal. A partly filled 4f shell has several states in r²SCAN, and a calculation can end in one that is up to 0.1 eV per atom above the lowest."], "caution": "The crystal's structure or ground state is in some doubt; see the notes after the results.", "structure": {"cell": {"a": 4.098, "c": 26.926}, "sites": [["Ce", "6c", 0, 0, 0.1366], ["Y", "3a", 0, 0, 0], ["Ni", "6c", 0, 0, 0.406], ["Si", "6c", 0, 0, 0.2626]], "relaxed_in": "r²SCAN", "starting_structure": "a calculated one from the Alexandria database"}, "values": {"mean_charges_e": {"Ce": 0.81, "Y": 1.74, "Ni": -0.83, "Si": -0.85}, "mean_basin_volumes_Å3": {"Ce": 20.7, "Y": 15.2, "Ni": 17.0, "Si": 19.9}}, "ground_state": {"method": "r²SCAN", "program": "our DFT code", "energy_above_hull_meV_per_atom": 29, "magnetic_order": "ferromagnetic"}, "notes_on_the_results": {"notes": ["The remaining notes are on the crystal's structure and ground state.", "DFT often gives a metal weak moments that the real one lacks, so this one's may not be real."]}, "run_times": {"this_property": ["Our DFT code, r²SCAN single point with Bader charges (7 atoms, 722 k-points, spin-polarised): 47 s on 4 vCPUs (AMD EPYC)."]}}